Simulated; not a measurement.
{"formula": "Mg3Au", "space_group": "P6_3cm", "property": "relaxed structure and formation energy", "method": {"name": "r²SCAN", "program": "our DFT code", "known_error": "On alloys and other crystals with few anions or none in our tests, it missed measured formation enthalpies by 0.05 eV per atom and volumes by 1.5% on average. Its competing phases and elements may have used one too. Put on one zero, their energies agreed within 0.13 meV per atom in nine of ten, but about one magnetic run in fifty ended in another state."}, "notes": ["A learned potential took the relaxation's first steps, and DFT finished it. No distortion of lower symmetry was looked for, except any that an order of spins or orbitals brings, so the crystal may be unstable against one.", "The values with spin–orbit coupling rest on a further run, with no atom moved. All the others leave it out. In our tests on six compounds, our DFT code and VASP differed by 0.01 eV per atom on average in the coupling's effect on the formation energy.", "The hull is built from a list of measured and predicted phases of these elements, in the same method. Most of those were relaxed by a learned potential and then loosely by DFT, which in a few left the potential's cell as it was.", "In our tests the cohesive energies of 22 transition metals missed by 0.4 eV per atom on average, and a compound carries its elements' errors in proportion.", "The states at the Fermi level are averaged over about 0.1 eV.", "A label such as Mg1 counts that element's sites, in the structure's order.", "The formation energy is relative to hcp Mg and fcc Au."], "values": {"formation_energy_eV_per_atom": -0.434, "energy_above_hull_meV_per_atom": 0, "cohesive_energy_eV_per_atom": 2.57, "band_gap_eV": 0.0, "states_at_fermi_level_per_eV_per_atom": 0.28, "unenhanced_sommerfeld_coefficient_mJ_per_K2_per_mol_of_atoms": 0.66, "density_g_per_cm3": 5.64, "volume_Å3_per_atom": 19.88, "magnetic_order": "none", "formation_energy_with_spin_orbit_eV_per_atom": -0.454, "band_gap_with_spin_orbit_eV": 0.0, "states_at_fermi_level_with_spin_orbit_per_eV_per_atom": 0.27, "dimensions_of_bonding": 3, "is_polar": true, "nearest_neighbours_Å": {"Mg–Au": 2.71}, "neighbours": {"Mg1": "3 Au at 2.71 Å and 9 Mg (3 at 3.06, 3 at 3.14 and 3 at 3.16 Å) [distorted icosahedron]", "Mg2": "3 Au at 2.73 Å and 9 Mg (3 at 3.10, 3 at 3.14 and 3 at 3.49 Å)", "Mg3": "3 Au (1 at 2.81 and 2 at 2.88 Å) and 8 Mg at 3.01 to 3.16 Å", "Mg4": "4 Au (1 at 2.80, 1 at 2.81 and 2 at 3.20 Å) and 9 Mg at 3.01 to 3.49 Å", "Au": "10 Mg at 2.71 to 3.20 Å"}, "lowest_mixture_of_other_formulas": [{"formula": "Mg5Au2", "space_group": "Ibam", "share_of_atoms": 0.875, "formation_energy_eV_per_atom": -0.454, "structure_is_from": "Alexandria"}, {"formula": "Mg", "share_of_atoms": 0.125}], "energy_above_that_mixture_meV_per_atom": -37}, "measured": ["Measured on Mg3Au (P-3c1): volume 19.73 Å³/atom (diffraction)."], "structure": {"cell": {"a": 8.054, "c": 8.493}, "sites": [["Mg", "2a", 0, 0, 0], ["Mg", "4b", "1/3", "2/3", 0.1143], ["Mg", "6c", 0.2821, 0, 0.2406], ["Mg", "6c", 0.3742, 0, 0.8972], ["Au", "6c", 0.3288, 0, 0.5688]], "relaxed_in": "r²SCAN", "before_relaxation": {"source": "a calculated one from the Materials Project", "space_group": "P6_3cm", "cell": {"a": 8.028, "c": 8.509}, "sites": [["Mg", "2a", 0, 0, 0], ["Mg", "4b", "1/3", "2/3", 0.1183], ["Mg", "6c", 0.2789, 0, 0.2417], ["Mg", "6c", 0.3753, 0, 0.8985], ["Au", "6c", 0.3285, 0, 0.5708]]}}, "notes_on_the_results": {"notes": ["Another structure of this formula, a measured one (COD 1510235) in space group P-3c1, is level with the crystal, and has nearly the same volume.", "The relaxed crystal is itself among the listed phases, one from the Materials Project, and the Materials Project or the COD lists a sample in its space group.", "No moments survive from a start with parallel spins."]}, "run_times": {"relaxation_and_ground_state": ["Our DFT code, r²SCAN single point, 2 runs (24 atoms): 35 s (100 k-points, light settings) and 54 s (3×3×3 k-mesh, spin-polarised) on 4 vCPUs (AMD EPYC).", "Our DFT code, r²SCAN single point, 2 runs (24 atoms): 22 s (100 k-points, spin-polarised, light settings) and 25 s (6×6×6 k-mesh) on 16 vCPUs (AMD EPYC).", "Our DFT code, r²SCAN relaxation, 2 runs (24 atoms): 24 s (5×5×5 k-mesh, 5 steps) and 31 s (6×6×6 k-mesh, 4 steps) on 16 vCPUs (AMD EPYC).", "Our DFT code, r²SCAN single point with band energies (24 atoms, 5×5×5 k-mesh, bands at 58 k-points): 30 s on 16 vCPUs (AMD EPYC).", "Our DFT code, r²SCAN single point with density of states (24 atoms, 4×4×4 k-mesh, 8×8×8 k-mesh for the density of states): 22 s on 16 vCPUs (AMD EPYC).", "Our DFT code, r²SCAN+SOC single point with density of states (24 atoms, 4×4×4 k-mesh, 8×8×8 k-mesh for the density of states): 1.7 min on 16 vCPUs (AMD EPYC).", "Together these used 75 vCPU-minutes."]}}